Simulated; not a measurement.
{"material": "amorphous Si₀.₇Mg₀.₃O₁.₇ on 4H-SiC", "family": "amorphous insulators on GaN and silicon carbide", "design": {"channel": "4H-SiC", "host": "Si", "guest": "Mg", "share": 0.3, "nitrogen": 0}, "what": "one periodic stack of amorphous Si₀.₇Mg₀.₃O₁.₇ and 4H-SiC(0001), with two interfaces", "formula": "Mg12C120H24O80Si148", "method": "Quenched from the melt with the learned potential PET-MAD, and partly relaxed in r²SCAN with the channel's inner planes held. The barriers use this stack's line-up, HSE06 edges for the channel, and dielectric-dependent PBE0 edges for the vibrating glass. The channel is two mirrored halves, whose backs are capped with hydrogen and face each other across a gap.", "check_against_measurements": {"summary": "Barriers for holes were compared with 18 photoemission values from three groups, mostly of simple oxides on GaN. A change of insulator within one group's values was 0.63 eV off, against 1.03 eV for predicting no change, but among the metal oxides alone it was hardly better than predicting no change. Barriers for electrons failed the same check (1.6 eV off, no better than no change), and oxynitrides, the interface's own dipole and the other properties are unchecked.", "properties": {"barrier for holes": {"bar": "missed, with an error in a change of 0.63 eV, where 0.5 was allowed and predicting no change gives 1.03", "least_change_taken_as_resolved": "0.65 eV"}}, "failed": {"barrier for electrons": "an error in a change of 1.63 eV, against a bar of 0.50 and 1.60 for predicting no change"}}, "known_limit": "Against 12 measured cases on GaN and SiC, ten of this method's conduction edges were within about 0.8 eV, as often high as low. MgO's was about 3 eV too low, and that of an oxide of Al and Ti 1.5 eV too high. So a change in the barrier for electrons between insulators was no better than predicting none.", "caveats": ["By our own rule, a cell is partly crystallised if its cations' strongest Bragg peak is over half a perfect crystal's. Glassy ones have 0.15 to 0.4 of it, and some lie between.", "The hybrid's gaps of these glasses can miss those of real films by about 2 eV either way. Silica's is 9.9 eV against a measured 8.9 (Afanas'ev and Stesmans, 2000), and MgO's barriers on GaN are 2.3 eV for holes and 0.1 for electrons, against a measured 1.2 and 2.8 (Supardan and colleagues, 2019)."], "against_photoemission": "This very pair wasn't compared. In the check's SiO₂ on 4H-SiC, the insulator's conduction edge over the channel's valence edge is 0.13 eV above one group's measured value, and the barrier for holes is 0.88 eV above one group's measured value. This design may miss by another amount.", "quench_ps": 13.8, "partly_crystallised": false, "strongest_bragg_peak_of_the_cations": 0.198, "barriers_ev": {"electrons": 3.291, "holes": 2.016}, "r2scan_gap_at_one_k_point_ev": 1.812, "largest_force_left_ev_angstrom": 0.027, "structure_from_learned_potential": {"lattice_angstrom": [[9.228, 5.328, 0.0], [-9.228, 5.328, 0.0], [0.0, 0.0, 46.261]], "sites_fractional": [["Si", 0.9994, 0.4988, 0.5916], ["Si", 0.167, 0.8371, 0.5927], ["Si", 0.001, 0.0014, 0.5914], ["Si", 0.1657, 0.3351, 0.5917], ["Si", 0.3308, 0.6652, 0.5928], ["Si", 0.3294, 0.1634, 0.5919], ["Si", 0.4921, 0.493, 0.5902], ["Si", 0.6662, 0.8239, 0.5934], ["Si", 0.5081, 0.0053, 0.5948], ["Si", 0.6619, 0.3379, 0.5921], ["Si", 0.8376, 0.6712, 0.5907], ["Si", 0.8325, 0.1681, 0.5921], ["C", 0.1657, 0.6686, 0.5794], ["C", 0.3377, 0.9998, 0.5797], ["C", 0.1662, 0.1689, 0.5784], ["C", 0.331, 0.5013, 0.5779], ["C", 0.5014, 0.8332, 0.5814], ["C", 0.4947, 0.3287, 0.5776], ["C", 0.6645, 0.6607, 0.5781], ["C", 0.8306, 0.9973, 0.58], ["C", 0.6672, 0.1713, 0.5793], ["C", 0.8337, 0.5008, 0.5794], ["C", 0.0027, 0.8365, 0.5775], ["C", 0.9987, 0.3326, 0.5782], ["Si", 0.1665, 0.6673, 0.5381], ["Si", 0.3347, 0.9999, 0.5384], ["Si", 0.1667, 0.1673, 0.5377], ["Si", 0.3328, 0.5003, 0.5375], ["Si", 0.5001, 0.8334, 0.5389], ["Si", 0.4988, 0.3319, 0.5373], ["Si", 0.6662, 0.6658, 0.5376], ["Si", 0.8326, 0.9992, 0.5383], ["Si", 0.6662, 0.1675, 0.5382], ["Si", 0.8335, 0.4999, 0.5379], ["Si", 0.0008, 0.834, 0.5373], ["Si", 0.9996, 0.333, 0.5376], ["C", 0.1667, 0.5, 0.5245], ["C", 0.3333, 0.8333, 0.5245], ["C", 0.1667, 1.0, 0.5245], ["C", 0.3333, 0.3333, 0.5245], ["C", 0.5, 0.6667, 0.5245], ["C", 0.5, 0.1667, 0.5245], ["C", 0.6667, 0.5, 0.5245], ["C", 0.8333, 0.8333, 0.5245], ["C", 0.6667, 1.0, 0.5245], ["C", 0.8333, 0.3333, 0.5245], ["C", 0.0, 0.6667, 0.5245], ["C", 0.0, 0.1667, 0.5245], ["Si", 0.1667, 0.5, 0.4835], ["Si", 0.3333, 0.8333, 0.4835], ["Si", 0.1667, 1.0, 0.4835], ["Si", 0.3333, 0.3333, 0.4835], ["Si", 0.5, 0.6667, 0.4835], ["Si", 0.5, 0.1667, 0.4835], ["Si", 0.6667, 0.5, 0.4835], ["Si", 0.8333, 0.8333, 0.4835], ["Si", 0.6667, 1.0, 0.4835], ["Si", 0.8333, 0.3333, 0.4835], ["Si", 0.0, 0.6667, 0.4835], ["Si", 0.0, 0.1667, 0.4835], ["C", 0.1667, 0.6667, 0.4699], ["C", 0.3333, 0.0, 0.4699], ["C", 0.1667, 0.1667, 0.4699], ["C", 0.3333, 0.5, 0.4699], ["C", 0.5, 0.8333, 0.4699], ["C", 0.5, 0.3333, 0.4699], ["C", 0.6667, 0.6667, 0.4699], ["C", 0.8333, 0.0, 0.4699], ["C", 0.6667, 0.1667, 0.4699], ["C", 0.8333, 0.5, 0.4699], ["C", 0.0, 0.8333, 0.4699], ["C", 0.0, 0.3333, 0.4699], ["Si", 0.1667, 0.6667, 0.4291], ["Si", 0.3333, 0.0, 0.4291], ["Si", 0.1667, 0.1667, 0.4291], ["Si", 0.3333, 0.5, 0.4291], ["Si", 0.5, 0.8333, 0.4291], ["Si", 0.5, 0.3333, 0.4291], ["Si", 0.6667, 0.6667, 0.4291], ["Si", 0.8333, 0.0, 0.4291], ["Si", 0.6667, 0.1667, 0.4291], ["Si", 0.8333, 0.5, 0.4291], ["Si", 0.0, 0.8333, 0.4291], ["Si", 0.0, 0.3333, 0.4291], ["C", 1.0, 0.5, 0.4156], ["C", 0.1667, 0.8333, 0.4156], ["C", 0.0, 0.0, 0.4156], ["C", 0.1667, 0.3333, 0.4156], ["C", 0.3333, 0.6667, 0.4156], ["C", 0.3333, 0.1667, 0.4156], ["C", 0.5, 0.5, 0.4156], ["C", 0.6667, 0.8333, 0.4156], ["C", 0.5, 1.0, 0.4156], ["C", 0.6667, 0.3333, 0.4156], ["C", 0.8333, 0.6667, 0.4156], ["C", 0.8333, 0.1667, 0.4156], ["Si", 1.0, 0.5, 0.3747], ["Si", 0.1667, 0.8333, 0.3747], ["Si", 0.0, 0.0, 0.3747], ["Si", 0.1667, 0.3333, 0.3747], ["Si", 0.3333, 0.6667, 0.3747], ["Si", 0.3333, 0.1667, 0.3747], ["Si", 0.5, 0.5, 0.3747], ["Si", 0.6667, 0.8333, 0.3747], ["Si", 0.5, 1.0, 0.3747], ["Si", 0.6667, 0.3333, 0.3747], ["Si", 0.8333, 0.6667, 0.3747], ["Si", 0.8333, 0.1667, 0.3747], ["C", 0.1667, 0.6667, 0.361], ["C", 0.3333, 0.0, 0.361], ["C", 0.1667, 0.1667, 0.361], ["C", 0.3333, 0.5, 0.361], ["C", 0.5, 0.8333, 0.361], ["C", 0.5, 0.3333, 0.361], ["C", 0.6667, 0.6667, 0.361], ["C", 0.8333, 0.0, 0.361], ["C", 0.6667, 0.1667, 0.361], ["C", 0.8333, 0.5, 0.361], ["C", 0.0, 0.8333, 0.361], ["C", 0.0, 0.3333, 0.361], ["H", 0.1667, 0.6667, 0.3379], ["H", 0.3333, 0.0, 0.3379], ["H", 0.1667, 0.1667, 0.3379], ["H", 0.3333, 0.5, 0.3379], ["H", 0.5, 0.8333, 0.3379], ["H", 0.5, 0.3333, 0.3379], ["H", 0.6667, 0.6667, 0.3379], ["H", 0.8333, 0.0, 0.3379], ["H", 0.6667, 0.1667, 0.3379], ["H", 0.8333, 0.5, 0.3379], ["H", 0.0, 0.8333, 0.3379], ["H", 0.0, 0.3333, 0.3379], ["Si", 0.0004, 0.5049, 0.0069], ["Si", 0.1677, 0.8418, 0.9968], ["Si", 0.0025, 0.0036, 0.0001], ["Si", 0.1693, 0.3364, 0.0009], ["Si", 0.3336, 0.6716, 0.9977], ["Si", 0.3336, 0.1703, 0.0009], ["Si", 0.5027, 0.5051, 1.0], ["Si", 0.6636, 0.8287, 0.9981], ["Si", 0.5027, 0.0073, 0.0], ["Si", 0.6669, 0.3364, 0.0017], ["Si", 0.8379, 0.6771, 0.9988], ["Si", 0.8277, 0.1691, 0.999], ["C", 0.1678, 0.6724, 0.0123], ["C", 0.3345, 0.0035, 0.0131], ["C", 0.1667, 0.1699, 0.0149], ["C", 0.3339, 0.5051, 0.0128], ["C", 0.5001, 0.8363, 0.0121], ["C", 0.5002, 0.3373, 0.0136], ["C", 0.6681, 0.669, 0.014], ["C", 0.8314, 0.0014, 0.0111], ["C", 0.6677, 0.1705, 0.0153], ["C", 0.8341, 0.5056, 0.0135], ["C", 0.0038, 0.8396, 0.0136], ["C", 0.9993, 0.3351, 0.0125], ["Si", 0.1677, 0.6687, 0.0545], ["Si", 0.3331, 0.0005, 0.054], ["Si", 0.1668, 0.1667, 0.055], ["Si", 0.3341, 0.5014, 0.0541], ["Si", 0.5002, 0.8335, 0.0536], ["Si", 0.4996, 0.3338, 0.0546], ["Si", 0.667, 0.6676, 0.0543], ["Si", 0.8322, 0.9994, 0.0535], ["Si", 0.6664, 0.1665, 0.0551], ["Si", 0.8331, 0.5013, 0.0551], ["Si", 0.001, 0.835, 0.0541], ["Si", 0.9995, 0.3327, 0.0549], ["C", 0.1667, 0.5, 0.0679], ["C", 0.3333, 0.8333, 0.0679], ["C", 0.1667, 1.0, 0.0679], ["C", 0.3333, 0.3333, 0.0679], ["C", 0.5, 0.6667, 0.0679], ["C", 0.5, 0.1667, 0.0679], ["C", 0.6667, 0.5, 0.0679], ["C", 0.8333, 0.8333, 0.0679], ["C", 0.6667, 1.0, 0.0679], ["C", 0.8333, 0.3333, 0.0679], ["C", 0.0, 0.6667, 0.0679], ["C", 0.0, 0.1667, 0.0679], ["Si", 0.1667, 0.5, 0.1089], ["Si", 0.3333, 0.8333, 0.1089], ["Si", 0.1667, 1.0, 0.1089], ["Si", 0.3333, 0.3333, 0.1089], ["Si", 0.5, 0.6667, 0.1089], ["Si", 0.5, 0.1667, 0.1089], ["Si", 0.6667, 0.5, 0.1089], ["Si", 0.8333, 0.8333, 0.1089], ["Si", 0.6667, 1.0, 0.1089], ["Si", 0.8333, 0.3333, 0.1089], ["Si", 0.0, 0.6667, 0.1089], ["Si", 0.0, 0.1667, 0.1089], ["C", 0.1667, 0.6667, 0.1225], ["C", 0.3333, 0.0, 0.1225], ["C", 0.1667, 0.1667, 0.1225], ["C", 0.3333, 0.5, 0.1225], ["C", 0.5, 0.8333, 0.1225], ["C", 0.5, 0.3333, 0.1225], ["C", 0.6667, 0.6667, 0.1225], ["C", 0.8333, 0.0, 0.1225], ["C", 0.6667, 0.1667, 0.1225], ["C", 0.8333, 0.5, 0.1225], ["C", 0.0, 0.8333, 0.1225], ["C", 0.0, 0.3333, 0.1225], ["Si", 0.1667, 0.6667, 0.1633], ["Si", 0.3333, 0.0, 0.1633], ["Si", 0.1667, 0.1667, 0.1633], ["Si", 0.3333, 0.5, 0.1633], ["Si", 0.5, 0.8333, 0.1633], ["Si", 0.5, 0.3333, 0.1633], ["Si", 0.6667, 0.6667, 0.1633], ["Si", 0.8333, 0.0, 0.1633], ["Si", 0.6667, 0.1667, 0.1633], ["Si", 0.8333, 0.5, 0.1633], ["Si", 0.0, 0.8333, 0.1633], ["Si", 0.0, 0.3333, 0.1633], ["C", 1.0, 0.5, 0.1768], ["C", 0.1667, 0.8333, 0.1768], ["C", 0.0, 0.0, 0.1768], ["C", 0.1667, 0.3333, 0.1768], ["C", 0.3333, 0.6667, 0.1768], ["C", 0.3333, 0.1667, 0.1768], ["C", 0.5, 0.5, 0.1768], ["C", 0.6667, 0.8333, 0.1768], ["C", 0.5, 1.0, 0.1768], ["C", 0.6667, 0.3333, 0.1768], ["C", 0.8333, 0.6667, 0.1768], ["C", 0.8333, 0.1667, 0.1768], ["Si", 1.0, 0.5, 0.2177], ["Si", 0.1667, 0.8333, 0.2177], ["Si", 0.0, 0.0, 0.2177], ["Si", 0.1667, 0.3333, 0.2177], ["Si", 0.3333, 0.6667, 0.2177], ["Si", 0.3333, 0.1667, 0.2177], ["Si", 0.5, 0.5, 0.2177], ["Si", 0.6667, 0.8333, 0.2177], ["Si", 0.5, 1.0, 0.2177], ["Si", 0.6667, 0.3333, 0.2177], ["Si", 0.8333, 0.6667, 0.2177], ["Si", 0.8333, 0.1667, 0.2177], ["C", 0.1667, 0.6667, 0.2313], ["C", 0.3333, 0.0, 0.2313], ["C", 0.1667, 0.1667, 0.2313], ["C", 0.3333, 0.5, 0.2313], ["C", 0.5, 0.8333, 0.2313], ["C", 0.5, 0.3333, 0.2313], ["C", 0.6667, 0.6667, 0.2313], ["C", 0.8333, 0.0, 0.2313], ["C", 0.6667, 0.1667, 0.2313], ["C", 0.8333, 0.5, 0.2313], ["C", 0.0, 0.8333, 0.2313], ["C", 0.0, 0.3333, 0.2313], ["H", 0.1667, 0.6667, 0.2545], ["H", 0.3333, 0.0, 0.2545], ["H", 0.1667, 0.1667, 0.2545], ["H", 0.3333, 0.5, 0.2545], ["H", 0.5, 0.8333, 0.2545], ["H", 0.5, 0.3333, 0.2545], ["H", 0.6667, 0.6667, 0.2545], ["H", 0.8333, 0.0, 0.2545], ["H", 0.6667, 0.1667, 0.2545], ["H", 0.8333, 0.5, 0.2545], ["H", 0.0, 0.8333, 0.2545], ["H", 0.0, 0.3333, 0.2545], ["O", 0.8516, 0.692, 0.6257], ["O", 0.8327, 0.8329, 0.6741], ["O", 0.1886, 0.1809, 0.8672], ["O", 0.0797, 0.73, 0.7254], ["O", 0.8083, 0.1812, 0.9639], ["O", 0.0368, 0.1067, 0.8145], ["Mg", 0.3794, 0.7127, 0.7793], ["O", 0.6341, 0.7678, 0.8622], ["O", 0.6841, 0.6389, 0.9185], ["O", 0.9307, 0.2752, 0.8827], ["Mg", 0.1123, 0.8017, 0.8212], ["O", 0.6479, 0.5073, 0.8594], ["Si", 0.2895, 0.3375, 0.7849], ["O", 0.8904, 0.0046, 0.8589], ["O", 0.0752, 0.9645, 0.7325], ["Si", 0.9609, 0.5621, 0.7288], ["Mg", 0.6497, 0.3147, 0.7033], ["O", 0.1649, 0.8613, 0.6281], ["Mg", 0.8812, 0.7978, 0.9293], ["Si", 0.9853, 0.6969, 0.8768], ["Si", 0.3045, 0.2016, 0.8939], ["O", 0.5197, 0.3919, 0.7257], ["O", 0.6819, 0.8508, 0.7175], ["O", 0.8584, 0.4824, 0.7014], ["O", 0.3338, 0.0702, 0.8987], ["O", 0.0147, 0.494, 0.6275], ["O", 0.1628, 0.3548, 0.627], ["O", 0.3056, 0.6405, 0.6282], ["O", 0.6623, 0.5688, 0.6632], ["Si", 0.493, 0.3577, 0.7607], ["O", 0.6844, 0.665, 0.8139], ["O", 0.4453, 0.3563, 0.896], ["O", 0.0205, 0.0036, 0.6266], ["O", 0.8377, 0.1851, 0.8315], ["O", 0.3778, 0.8462, 0.9148], ["O", 0.4499, 0.475, 0.7754], ["Si", 0.5824, 0.6511, 0.9425], ["Mg", 0.0069, 0.1409, 0.8918], ["Si", 0.33, 0.6854, 0.9267], ["O", 0.3047, 0.9525, 0.7476], ["O", 0.0257, 0.0268, 0.9642], ["O", 0.3752, 0.4886, 0.6904], ["Mg", 0.506, 0.0441, 0.8937], ["O", 0.3258, 0.2247, 0.7665], ["Si", 0.8789, 0.0602, 0.8262], ["O", 0.527, 0.9147, 0.7571], ["O", 0.6225, 0.349, 0.777], ["O", 0.1733, 0.1807, 0.9187], ["Si", 0.7974, 0.4409, 0.7831], ["Si", 0.5571, 0.418, 0.6471], ["O", 0.3059, 0.1439, 0.6273], ["Mg", 0.9089, 0.4176, 0.6673], ["Si", 0.1041, 0.0639, 0.7049], ["Si", 0.6214, 0.7677, 0.8242], ["O", 0.0594, 0.4801, 0.7367], ["O", 0.955, 0.0717, 0.7005], ["Mg", 0.221, 0.8897, 0.9221], ["Mg", 0.6707, 0.3876, 0.8902], ["O", 0.4762, 0.3108, 0.6743], ["O", 0.4594, 0.9003, 0.7072], ["Si", 0.6905, 0.1062, 0.6507], ["Si", 0.6636, 0.1869, 0.9514], ["O", 0.1846, 0.5599, 0.9139], ["Si", 0.7532, 0.7256, 0.6479], ["Si", 0.166, 0.4966, 0.6416], ["Si", 0.1865, 0.1367, 0.832], ["Si", 0.7584, 0.5983, 0.8346], ["Si", 0.1718, 0.1765, 0.9535], ["O", 0.4625, 0.6494, 0.9195], ["O", 0.6501, 0.8001, 0.9628], ["O", 0.1208, 0.487, 0.6745], ["O", 0.7406, 0.9267, 0.8117], ["O", 0.464, 0.7227, 0.8155], ["O", 0.884, 0.5347, 0.8899], ["O", 0.7176, 0.2422, 0.6698], ["O", 0.1635, 0.3155, 0.9657], ["O", 0.8271, 0.1727, 0.6273], ["O", 0.3294, 0.6765, 0.963], ["Mg", 0.0437, 0.4926, 0.885], ["O", 0.4675, 0.4624, 0.625], ["O", 0.5252, 0.0387, 0.9652], ["O", 0.9024, 0.3685, 0.7827], ["O", 0.5426, 0.0253, 0.6301], ["O", 0.2926, 0.2995, 0.8185], ["O", 0.0322, 0.8163, 0.9025], ["O", 0.9068, 0.7339, 0.8491], ["O", 0.072, 0.8168, 0.7809], ["O", 0.6751, 0.0219, 0.8771], ["O", 0.8541, 0.5459, 0.755], ["O", 0.6465, 0.3605, 0.6271], ["Si", 0.0743, 0.4537, 0.7728], ["O", 0.6721, 0.3297, 0.9669], ["Si", 0.7793, 0.1958, 0.8638], ["Si", 0.5226, 0.8181, 0.7278], ["O", 0.1735, 0.8493, 0.9628], ["O", 0.7102, 0.9942, 0.6706], ["O", 0.5635, 0.1659, 0.7304], ["O", 0.1528, 0.3536, 0.7739], ["O", 0.2409, 0.2242, 0.7089], ["Si", 0.4623, 0.0008, 0.7356], ["Mg", 0.2428, 0.5332, 0.7102], ["Mg", 0.5425, 0.5658, 0.8853], ["O", 0.1746, 0.6054, 0.7873], ["O", 0.3156, 0.1769, 0.9655], ["O", 0.1469, 0.0042, 0.6756], ["O", 0.8449, 0.6902, 0.9651], ["O", 0.3976, 0.66, 0.7371], ["O", 0.8206, 0.5177, 0.814], ["Si", 0.7466, 0.9167, 0.8799], ["O", 0.6593, 0.2405, 0.8636], ["O", 0.2166, 0.0081, 0.8303], ["Si", 0.1608, 0.003, 0.6415], ["O", 0.6459, 0.2045, 0.9184], ["Si", 0.3964, 0.3604, 0.7001], ["Si", 0.7946, 0.9415, 0.6917], ["Si", 0.1288, 0.8639, 0.7495], ["O", 0.5049, 0.5141, 0.9648], ["O", 0.8312, 0.939, 0.9095], ["O", 0.6712, 0.7922, 0.6282], ["O", 0.1141, 0.6896, 0.8596]]}, "structure_after_r2scan": {"lattice_angstrom": [[9.228, 5.328, 0.0], [-9.228, 5.328, 0.0], [0.0, 0.0, 46.261]], "sites_fractional": [["Si", 1.0, 0.4977, 0.5918], ["Si", 0.1675, 0.8353, 0.5926], ["Si", 0.0017, 0.0001, 0.5917], ["Si", 0.1664, 0.3341, 0.5918], ["Si", 0.3314, 0.6641, 0.5929], ["Si", 0.33, 0.162, 0.5921], ["Si", 0.493, 0.4918, 0.5905], ["Si", 0.6667, 0.8228, 0.5936], ["Si", 0.5092, 0.0037, 0.595], ["Si", 0.6628, 0.3368, 0.5922], ["Si", 0.8378, 0.6699, 0.5907], ["Si", 0.8335, 0.1666, 0.5922], ["C", 0.1662, 0.6673, 0.5794], ["C", 0.3386, 0.9987, 0.5798], ["C", 0.1667, 0.168, 0.5785], ["C", 0.3322, 0.5003, 0.578], ["C", 0.5018, 0.8319, 0.5814], ["C", 0.4953, 0.3277, 0.5777], ["C", 0.6648, 0.6598, 0.5782], ["C", 0.8313, 0.9963, 0.5801], ["C", 0.668, 0.1703, 0.5794], ["C", 0.8344, 0.4999, 0.5794], ["C", 0.0028, 0.8352, 0.5775], ["C", 0.9991, 0.3315, 0.5783], ["Si", 0.1666, 0.6672, 0.5382], ["Si", 0.335, 0.9998, 0.5385], ["Si", 0.1668, 0.1673, 0.5379], ["Si", 0.333, 0.5001, 0.5376], ["Si", 0.5002, 0.833, 0.539], ["Si", 0.4987, 0.3315, 0.5375], ["Si", 0.6661, 0.6655, 0.5377], ["Si", 0.8328, 0.9989, 0.5385], ["Si", 0.6663, 0.1674, 0.5383], ["Si", 0.8337, 0.4997, 0.538], ["Si", 0.0008, 0.8338, 0.5375], ["Si", 0.9996, 0.3327, 0.5378], ["C", 0.1667, 0.5, 0.5245], ["C", 0.3333, 0.8333, 0.5245], ["C", 0.1667, 1.0, 0.5245], ["C", 0.3333, 0.3333, 0.5245], ["C", 0.5, 0.6667, 0.5245], ["C", 0.5, 0.1667, 0.5245], ["C", 0.6667, 0.5, 0.5245], ["C", 0.8333, 0.8333, 0.5245], ["C", 0.6667, 1.0, 0.5245], ["C", 0.8333, 0.3333, 0.5245], ["C", 0.0, 0.6667, 0.5245], ["C", 0.0, 0.1667, 0.5245], ["Si", 0.1667, 0.5, 0.4835], ["Si", 0.3333, 0.8333, 0.4835], ["Si", 0.1667, 1.0, 0.4835], ["Si", 0.3333, 0.3333, 0.4835], ["Si", 0.5, 0.6667, 0.4835], ["Si", 0.5, 0.1667, 0.4835], ["Si", 0.6667, 0.5, 0.4835], ["Si", 0.8333, 0.8333, 0.4835], ["Si", 0.6667, 1.0, 0.4835], ["Si", 0.8333, 0.3333, 0.4835], ["Si", 0.0, 0.6667, 0.4835], ["Si", 0.0, 0.1667, 0.4835], ["C", 0.1667, 0.6667, 0.4699], ["C", 0.3333, 0.0, 0.4699], ["C", 0.1667, 0.1667, 0.4699], ["C", 0.3333, 0.5, 0.4699], ["C", 0.5, 0.8333, 0.4699], ["C", 0.5, 0.3333, 0.4699], ["C", 0.6667, 0.6667, 0.4699], ["C", 0.8333, 0.0, 0.4699], ["C", 0.6667, 0.1667, 0.4699], ["C", 0.8333, 0.5, 0.4699], ["C", 0.0, 0.8333, 0.4699], ["C", 0.0, 0.3333, 0.4699], ["Si", 0.1667, 0.6667, 0.4291], ["Si", 0.3333, 0.0, 0.4291], ["Si", 0.1667, 0.1667, 0.4291], ["Si", 0.3333, 0.5, 0.4291], ["Si", 0.5, 0.8333, 0.4291], ["Si", 0.5, 0.3333, 0.4291], ["Si", 0.6667, 0.6667, 0.4291], ["Si", 0.8333, 0.0, 0.4291], ["Si", 0.6667, 0.1667, 0.4291], ["Si", 0.8333, 0.5, 0.4291], ["Si", 0.0, 0.8333, 0.4291], ["Si", 0.0, 0.3333, 0.4291], ["C", 1.0, 0.5, 0.4156], ["C", 0.1667, 0.8333, 0.4156], ["C", 0.0, 0.0, 0.4156], ["C", 0.1667, 0.3333, 0.4156], ["C", 0.3333, 0.6667, 0.4156], ["C", 0.3333, 0.1667, 0.4156], ["C", 0.5, 0.5, 0.4156], ["C", 0.6667, 0.8333, 0.4156], ["C", 0.5, 1.0, 0.4156], ["C", 0.6667, 0.3333, 0.4156], ["C", 0.8333, 0.6667, 0.4156], ["C", 0.8333, 0.1667, 0.4156], ["Si", 1.0, 0.5, 0.3747], ["Si", 0.1667, 0.8333, 0.3747], ["Si", 0.0, 0.0, 0.3747], ["Si", 0.1667, 0.3333, 0.3747], ["Si", 0.3333, 0.6667, 0.3747], ["Si", 0.3333, 0.1667, 0.3747], ["Si", 0.5, 0.5, 0.3747], ["Si", 0.6667, 0.8333, 0.3747], ["Si", 0.5, 1.0, 0.3747], ["Si", 0.6667, 0.3333, 0.3747], ["Si", 0.8333, 0.6667, 0.3747], ["Si", 0.8333, 0.1667, 0.3747], ["C", 0.1667, 0.6667, 0.361], ["C", 0.3333, 0.0, 0.361], ["C", 0.1667, 0.1667, 0.361], ["C", 0.3333, 0.5, 0.361], ["C", 0.5, 0.8333, 0.361], ["C", 0.5, 0.3333, 0.361], ["C", 0.6667, 0.6667, 0.361], ["C", 0.8333, 0.0, 0.361], ["C", 0.6667, 0.1667, 0.361], ["C", 0.8333, 0.5, 0.361], ["C", 0.0, 0.8333, 0.361], ["C", 0.0, 0.3333, 0.361], ["H", 0.1667, 0.6667, 0.3379], ["H", 0.3333, 0.0, 0.3379], ["H", 0.1667, 0.1667, 0.3379], ["H", 0.3333, 0.5, 0.3379], ["H", 0.5, 0.8333, 0.3379], ["H", 0.5, 0.3333, 0.3379], ["H", 0.6667, 0.6667, 0.3379], ["H", 0.8333, 0.0, 0.3379], ["H", 0.6667, 0.1667, 0.3379], ["H", 0.8333, 0.5, 0.3379], ["H", 0.0, 0.8333, 0.3379], ["H", 0.0, 0.3333, 0.3379], ["Si", 0.9994, 0.502, 0.0065], ["Si", 0.1659, 0.8377, 0.9971], ["Si", 0.0008, 0.0004, 0.0004], ["Si", 0.1684, 0.3332, 0.0007], ["Si", 0.3317, 0.6669, 0.9978], ["Si", 0.3326, 0.1671, 0.001], ["Si", 0.5014, 0.5013, 0.0004], ["Si", 0.662, 0.8248, 0.9981], ["Si", 0.5008, 0.0033, 0.0002], ["Si", 0.6657, 0.333, 0.0014], ["Si", 0.8363, 0.6729, 0.9992], ["Si", 0.8266, 0.1655, 0.9991], ["C", 0.1669, 0.6692, 0.0125], ["C", 0.3332, 0.0005, 0.0132], ["C", 0.1658, 0.1672, 0.015], ["C", 0.3327, 0.5016, 0.013], ["C", 0.4987, 0.833, 0.012], ["C", 0.4995, 0.3342, 0.0137], ["C", 0.6669, 0.666, 0.0142], ["C", 0.83, 0.9982, 0.0113], ["C", 0.6665, 0.1674, 0.0153], ["C", 0.8328, 0.502, 0.0136], ["C", 0.0021, 0.8364, 0.0138], ["C", 0.9986, 0.3325, 0.0124], ["Si", 0.1673, 0.6679, 0.0544], ["Si", 0.3329, 1.0, 0.0539], ["Si", 0.1668, 0.1664, 0.0549], ["Si", 0.3337, 0.5006, 0.054], ["Si", 0.5, 0.8328, 0.0535], ["Si", 0.4996, 0.3331, 0.0544], ["Si", 0.6669, 0.6671, 0.0543], ["Si", 0.8317, 0.9986, 0.0534], ["Si", 0.6661, 0.166, 0.0549], ["Si", 0.8329, 0.5006, 0.055], ["Si", 0.0007, 0.8345, 0.054], ["Si", 0.9995, 0.3325, 0.0548], ["C", 0.1667, 0.5, 0.0679], ["C", 0.3333, 0.8333, 0.0679], ["C", 0.1667, 1.0, 0.0679], ["C", 0.3333, 0.3333, 0.0679], ["C", 0.5, 0.6667, 0.0679], ["C", 0.5, 0.1667, 0.0679], ["C", 0.6667, 0.5, 0.0679], ["C", 0.8333, 0.8333, 0.0679], ["C", 0.6667, 1.0, 0.0679], ["C", 0.8333, 0.3333, 0.0679], ["C", 0.0, 0.6667, 0.0679], ["C", 0.0, 0.1667, 0.0679], ["Si", 0.1667, 0.5, 0.1089], ["Si", 0.3333, 0.8333, 0.1089], ["Si", 0.1667, 1.0, 0.1089], ["Si", 0.3333, 0.3333, 0.1089], ["Si", 0.5, 0.6667, 0.1089], ["Si", 0.5, 0.1667, 0.1089], ["Si", 0.6667, 0.5, 0.1089], ["Si", 0.8333, 0.8333, 0.1089], ["Si", 0.6667, 1.0, 0.1089], ["Si", 0.8333, 0.3333, 0.1089], ["Si", 0.0, 0.6667, 0.1089], ["Si", 0.0, 0.1667, 0.1089], ["C", 0.1667, 0.6667, 0.1225], ["C", 0.3333, 0.0, 0.1225], ["C", 0.1667, 0.1667, 0.1225], ["C", 0.3333, 0.5, 0.1225], ["C", 0.5, 0.8333, 0.1225], ["C", 0.5, 0.3333, 0.1225], ["C", 0.6667, 0.6667, 0.1225], ["C", 0.8333, 0.0, 0.1225], ["C", 0.6667, 0.1667, 0.1225], ["C", 0.8333, 0.5, 0.1225], ["C", 0.0, 0.8333, 0.1225], ["C", 0.0, 0.3333, 0.1225], ["Si", 0.1667, 0.6667, 0.1633], ["Si", 0.3333, 0.0, 0.1633], ["Si", 0.1667, 0.1667, 0.1633], ["Si", 0.3333, 0.5, 0.1633], ["Si", 0.5, 0.8333, 0.1633], ["Si", 0.5, 0.3333, 0.1633], ["Si", 0.6667, 0.6667, 0.1633], ["Si", 0.8333, 0.0, 0.1633], ["Si", 0.6667, 0.1667, 0.1633], ["Si", 0.8333, 0.5, 0.1633], ["Si", 0.0, 0.8333, 0.1633], ["Si", 0.0, 0.3333, 0.1633], ["C", 1.0, 0.5, 0.1768], ["C", 0.1667, 0.8333, 0.1768], ["C", 0.0, 0.0, 0.1768], ["C", 0.1667, 0.3333, 0.1768], ["C", 0.3333, 0.6667, 0.1768], ["C", 0.3333, 0.1667, 0.1768], ["C", 0.5, 0.5, 0.1768], ["C", 0.6667, 0.8333, 0.1768], ["C", 0.5, 1.0, 0.1768], ["C", 0.6667, 0.3333, 0.1768], ["C", 0.8333, 0.6667, 0.1768], ["C", 0.8333, 0.1667, 0.1768], ["Si", 1.0, 0.5, 0.2177], ["Si", 0.1667, 0.8333, 0.2177], ["Si", 0.0, 0.0, 0.2177], ["Si", 0.1667, 0.3333, 0.2177], ["Si", 0.3333, 0.6667, 0.2177], ["Si", 0.3333, 0.1667, 0.2177], ["Si", 0.5, 0.5, 0.2177], ["Si", 0.6667, 0.8333, 0.2177], ["Si", 0.5, 1.0, 0.2177], ["Si", 0.6667, 0.3333, 0.2177], ["Si", 0.8333, 0.6667, 0.2177], ["Si", 0.8333, 0.1667, 0.2177], ["C", 0.1667, 0.6667, 0.2313], ["C", 0.3333, 0.0, 0.2313], ["C", 0.1667, 0.1667, 0.2313], ["C", 0.3333, 0.5, 0.2313], ["C", 0.5, 0.8333, 0.2313], ["C", 0.5, 0.3333, 0.2313], ["C", 0.6667, 0.6667, 0.2313], ["C", 0.8333, 0.0, 0.2313], ["C", 0.6667, 0.1667, 0.2313], ["C", 0.8333, 0.5, 0.2313], ["C", 0.0, 0.8333, 0.2313], ["C", 0.0, 0.3333, 0.2313], ["H", 0.1667, 0.6667, 0.2545], ["H", 0.3333, 0.0, 0.2545], ["H", 0.1667, 0.1667, 0.2545], ["H", 0.3333, 0.5, 0.2545], ["H", 0.5, 0.8333, 0.2545], ["H", 0.5, 0.3333, 0.2545], ["H", 0.6667, 0.6667, 0.2545], ["H", 0.8333, 0.0, 0.2545], ["H", 0.6667, 0.1667, 0.2545], ["H", 0.8333, 0.5, 0.2545], ["H", 0.0, 0.8333, 0.2545], ["H", 0.0, 0.3333, 0.2545], ["O", 0.8501, 0.6888, 0.6257], ["O", 0.8355, 0.8301, 0.6737], ["O", 0.1864, 0.164, 0.8674], ["O", 0.0837, 0.7144, 0.7264], ["O", 0.8065, 0.1748, 0.9641], ["O", 0.037, 0.0913, 0.815], ["Mg", 0.3798, 0.6997, 0.7799], ["O", 0.635, 0.7434, 0.8619], ["O", 0.681, 0.6241, 0.919], ["O", 0.924, 0.2505, 0.8813], ["Mg", 0.1096, 0.7835, 0.822], ["O", 0.6455, 0.481, 0.8604], ["Si", 0.2947, 0.3183, 0.7849], ["O", 0.8872, 0.9811, 0.8587], ["O", 0.0799, 0.95, 0.7326], ["Si", 0.9655, 0.5468, 0.7303], ["Mg", 0.6527, 0.303, 0.7036], ["O", 0.1654, 0.8574, 0.6279], ["Mg", 0.8798, 0.7766, 0.9288], ["Si", 0.9836, 0.6718, 0.8769], ["Si", 0.3008, 0.1849, 0.8943], ["O", 0.5239, 0.3776, 0.726], ["O", 0.687, 0.8423, 0.7178], ["O", 0.8608, 0.4694, 0.7031], ["O", 0.3299, 0.0536, 0.8993], ["O", 0.0163, 0.493, 0.6278], ["O", 0.1639, 0.3541, 0.6271], ["O", 0.3068, 0.64, 0.6282], ["O", 0.6618, 0.5662, 0.6635], ["Si", 0.4978, 0.3384, 0.7609], ["O", 0.6801, 0.6314, 0.8141], ["O", 0.4408, 0.3388, 0.8971], ["O", 0.0223, 0.0013, 0.6269], ["O", 0.822, 0.1499, 0.8306], ["O", 0.3715, 0.8281, 0.9149], ["O", 0.4557, 0.4551, 0.7759], ["Si", 0.5816, 0.642, 0.9428], ["Mg", 0.0024, 0.1188, 0.8915], ["Si", 0.3253, 0.668, 0.9268], ["O", 0.3079, 0.9358, 0.7486], ["O", 0.0243, 0.023, 0.9647], ["O", 0.3765, 0.476, 0.691], ["Mg", 0.5018, 0.0242, 0.8938], ["O", 0.331, 0.2048, 0.7668], ["Si", 0.8754, 0.0337, 0.8257], ["O", 0.5319, 0.9026, 0.7575], ["O", 0.6269, 0.3272, 0.7768], ["O", 0.1693, 0.1658, 0.9188], ["Si", 0.8008, 0.4161, 0.784], ["Si", 0.5583, 0.4149, 0.6473], ["O", 0.3065, 0.1408, 0.6276], ["Mg", 0.9124, 0.4154, 0.6677], ["Si", 0.1081, 0.0526, 0.7056], ["Si", 0.6228, 0.7395, 0.8238], ["O", 0.0634, 0.4636, 0.7372], ["O", 0.9602, 0.0634, 0.7018], ["Mg", 0.2176, 0.8739, 0.9224], ["Mg", 0.669, 0.3605, 0.8903], ["O", 0.4804, 0.3047, 0.6742], ["O", 0.4589, 0.8817, 0.7079], ["Si", 0.6941, 0.102, 0.6508], ["Si", 0.6617, 0.1789, 0.9515], ["O", 0.1804, 0.5393, 0.9144], ["Si", 0.7521, 0.7223, 0.6479], ["Si", 0.1681, 0.4961, 0.6417], ["Si", 0.1858, 0.1187, 0.8323], ["Si", 0.7555, 0.5686, 0.8353], ["Si", 0.17, 0.1701, 0.9535], ["O", 0.4609, 0.6373, 0.9198], ["O", 0.6465, 0.7914, 0.9629], ["O", 0.1254, 0.4853, 0.6748], ["O", 0.7463, 0.8947, 0.8106], ["O", 0.4662, 0.6995, 0.8153], ["O", 0.8824, 0.51, 0.8902], ["O", 0.7207, 0.239, 0.6695], ["O", 0.1627, 0.3099, 0.9655], ["O", 0.8299, 0.1688, 0.6274], ["O", 0.3234, 0.6641, 0.9631], ["Mg", 0.0424, 0.4683, 0.8845], ["O", 0.4688, 0.46, 0.6253], ["O", 0.5228, 0.0323, 0.9654], ["O", 0.9059, 0.3438, 0.783], ["O", 0.5459, 0.0208, 0.6303], ["O", 0.2942, 0.2798, 0.8186], ["O", 0.0297, 0.7913, 0.9025], ["O", 0.903, 0.7073, 0.8494], ["O", 0.0743, 0.8022, 0.7816], ["O", 0.6702, 0.9955, 0.8777], ["O", 0.8629, 0.5296, 0.7573], ["O", 0.6481, 0.3589, 0.6272], ["Si", 0.0779, 0.4328, 0.773], ["O", 0.6696, 0.3223, 0.9666], ["Si", 0.7706, 0.167, 0.8631], ["Si", 0.5266, 0.8042, 0.7285], ["O", 0.1702, 0.8423, 0.9631], ["O", 0.7166, 0.9945, 0.6717], ["O", 0.5643, 0.1497, 0.7298], ["O", 0.1589, 0.335, 0.7735], ["O", 0.2466, 0.2117, 0.7099], ["Si", 0.4642, 0.985, 0.7359], ["Mg", 0.2465, 0.5237, 0.7107], ["Mg", 0.5419, 0.5449, 0.8859], ["O", 0.1753, 0.5841, 0.788], ["O", 0.3141, 0.1721, 0.9657], ["O", 0.1488, 0.9958, 0.6757], ["O", 0.8424, 0.6814, 0.9655], ["O", 0.4038, 0.6456, 0.7382], ["O", 0.8183, 0.4852, 0.8156], ["Si", 0.7442, 0.8924, 0.8797], ["O", 0.6483, 0.2089, 0.8634], ["O", 0.2142, 0.9889, 0.8313], ["Si", 0.1618, 0.9987, 0.6415], ["O", 0.6432, 0.1894, 0.9182], ["Si", 0.4, 0.3491, 0.7006], ["Si", 0.7992, 0.9371, 0.6922], ["Si", 0.1321, 0.8494, 0.7501], ["O", 0.5037, 0.5066, 0.9653], ["O", 0.8307, 0.9178, 0.9093], ["O", 0.6705, 0.7903, 0.6284], ["O", 0.1124, 0.6659, 0.8596]]}, "definitions": "The barrier for holes is the channel's valence edge less the insulator's, and that for electrons is the insulator's conduction edge less the channel's. By our own rule, the glass's valence edge passes over one filled level for every 20 anions, which in oxides usually puts it 0.2 to 0.7 eV under the highest, and with nitrogen can put it further. Its conduction edge passes over up to as many empty levels that are spread over fewer than ten atoms.", "run_times": ["r²SCAN and HSE06 on the channel's crystal (8 atoms): 8 s on 16 vCPUs (Intel Xeon).", "melt, quench and vibrations of the glass with PET-MAD, 6 runs (119 atoms): 2,478 to 2,575 s each on 4 vCPUs (AMD EPYC).", "r²SCAN relaxation of the glass in the DFT code, 6 runs (119 atoms): 84 to 289 s each on 16 vCPUs (AMD EPYC).", "levels of the glass in the DFT code, once with HSE06 and twice with dielectric-dependent PBE0, 6 runs (119 atoms): 257 to 471 s each on 16 vCPUs (AMD EPYC, Intel Xeon).", "melt and quench of the insulator on the channel with PET-MAD, 10 runs (288 atoms): 910 to 1,775 s each on 16 vCPUs (AMD EPYC, Intel Xeon).", "r²SCAN relaxation of the stack in the DFT code, 10 runs (384 atoms): 166 to 439 s each on 16 vCPUs (AMD EPYC, Intel Xeon)."]}